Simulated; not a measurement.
{"formula": "Cu2AuGa", "space_group": "I-4m2", "property": "optical response and colour of a metal", "method": {"name": "r²SCAN", "program": "dft", "known_error": "In our tests on 21 metals, its reflectance near 633 nm missed the measured one by 4 percentage points in the median, but by 19 to 28 in copper, TiN and AuAl₂, and in an earlier test by 38 in VN."}, "notes": ["The spectrum is that of independent particles, without local fields or spin–orbit coupling. The free electrons' damping isn't calculated, but taken as 0.1 eV. The transitions between bands are smeared by 0.1 eV, and their lifetimes, which would smooth peaks and dips, are left out.", "A reflectance is a flat surface's at normal incidence, and the colour is that of its mirror reflection in daylight. They and ε are means over polarisations. The film is free-standing and has that mean ε, and the sunlight is AM1.5G. The sphere is far smaller than the wavelength, and a value for a range is a mean over photon energy.", "r²SCAN puts the filled d bands of Cu and Au too high, so any transitions from them begin too low, in a true metal by some tenths of an eV.", "The lowest plasmon is taken as the first energy at which ε₁ rises through zero with an ε₂ under 2, or under 5 if that zero is sharp. The strongest peak of energy loss can lie far higher. Over 8 eV ε₁ often grazes zero, so the plasmon can be many eV wide, and another zero could have counted. Its energy hasn't been tested against measurement."], "values": {"unscreened_plasma_energy_of_free_electrons_eV": 8.07, "polarisation_of_plasmon_and_onset": "none, as they are those of the mean ε", "lowest_plasmon_eV": 13.16, "interband_onset_eV": null, "reflectance_percent": {"450 nm": 53, "550 nm": 64, "633 nm": 76, "650 nm": 78}, "permittivity_at_633_nm": {"ε1": -14, "ε2": 9.8}, "interband_ε2": {"0.5 eV": 47, "0.75 eV": 37, "1 eV": 27, "1.25 eV": 23, "1.5 eV": 14, "2 eV": 8.8, "3 eV": 10, "5 eV": 6.9}, "plasmonic_quality_−ε1/ε2_at_633_nm": 1.4, "colour_CIELAB": {"L*": 85, "a*": 5, "b*": 11, "C*": 12}, "sunlight_absorbed_by_an_opaque_piece_percent": 24, "daylight_through_a_10_nm_film_percent": 36, "width_of_hyperbolic_range_eV": 0.0, "absorption_of_a_small_sphere_in_water_um2_per_um3": {"400 to 700 nm": 22, "700 to 1350 nm": 2.3}, "mean_interband_ε2_from_800_to_2500_nm": 30}, "structure": {"cell": {"a": 3.784, "c": 7.716}, "sites": [["Cu", "2a", 0, 0, 0], ["Cu", "2c", 0, 0.5, 0.25], ["Au", "2b", 0, 0, 0.5], ["Ga", "2d", 0, 0.5, 0.75]], "relaxed_in": "r²SCAN", "starting_structure": "a calculated one from the Alexandria database"}, "ground_state": {"method": "r²SCAN", "program": "dft", "energy_above_hull_meV_per_atom": 22, "magnetic_order": "none"}, "notes_on_the_results": {"notes": ["The free electrons' plasma energy is 8.07 eV (8.1 across c and 8.0 along c). With the transitions between bands, the lowest plasmon lies at 13.16 eV, where the mean ε₁ rises through zero and ε₂, with the free electrons' part, is 1.8.", "Up to 8 eV, the mean ε₂ of the transitions between bands has a local peak of 56 at 0.6 eV. It is already over 1 at 0.3 eV, the lowest energy that is looked at, so no onset is given. A clear window, in which it stays under 1 just above the plasmon, is looked for only where the plasmon lies under 5 eV.", "The absorption of a small sphere of it in water has no strong, clear peak between 0.5 and 5 eV, but rises to 67 μm² per μm³ by 5 eV. The sphere's plasmon needs ε₁ near −3.5 and a small ε₂.", "The remaining notes are on the crystal's structure and ground state.", "Another structure of this formula, one from OQMD in space group Pmmn, lies 17 meV per atom below the crystal."]}, "run_times": {"this_property": ["r²SCAN single point with independent-particle optics (4 atoms, 1,024 k-points, 54 bands, k·p interpolation between the k-points): 41 s on 4 vCPUs (AMD EPYC)."]}}